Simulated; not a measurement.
{"formula": "CrGeSe3", "space_group": "R-3", "property": "relaxed structure and formation energy", "method": {"name": "r²SCAN+rVV10", "program": "dft", "known_error": "On layered crystals in our tests, it missed measured formation enthalpies by 0.08 eV per atom and volumes by 1.9% on average. Its competing phases and elements may have used any of our builds. Put on one zero, their energies agreed within 0.13 meV per atom in nine of ten, but about one magnetic run in fifty ended in another state."}, "notes": ["A learned potential took the relaxation's first steps, and DFT finished it. No distortion of lower symmetry was looked for, except any that an order of spins or orbitals brings, so the crystal may be unstable against one.", "The hull is built from a list of measured and predicted phases of these elements, in the same method. Most of those were relaxed by a learned potential and then loosely by DFT, which in a few left the potential's cell as it was.", "In our tests the cohesive energies of 22 transition metals missed by 0.4 eV per atom on average, and a compound carries its elements' errors in proportion.", "Our list of phases has no other structure of this formula, so none was compared.", "Without a U, the gap in r²SCAN+rVV10 of a compound with moments on an open d shell can be several times too narrow.", "r²SCAN+rVV10 can choose the wrong magnetic order, or give one to a crystal that really has none."], "structure": {"cell": {"a": 6.327, "c": 19.471}, "sites": [["Cr", "6c", 0, 0, 0.1661], ["Ge", "6c", 0, 0, 0.4401], ["Se", "18f", 0.0022, 0.3693, 0.4169]], "relaxed_in": "r²SCAN+rVV10", "before_relaxation": {"source": "a guess, made by putting other elements into another crystal's structure, and relaxing or resizing it with learned potentials", "space_group": "R-3", "cell": {"a": 6.386, "c": 20.002}, "sites": [["Cr", "6c", 0, 0, 0.1664], ["Ge", "6c", 0, 0, 0.4416], ["Se", "18f", 0.0013, 0.3676, 0.4194]]}}, "values": {"formation_energy_eV_per_atom": -0.576, "energy_above_hull_meV_per_atom": 0, "cohesive_energy_eV_per_atom": 3.76, "band_gap_eV": 1.14, "gap_is_direct": false, "least_direct_gap_eV": 1.25, "density_g_per_cm3": 5.34, "volume_Å3_per_atom": 22.5, "magnetic_order": "ferromagnetic", "kind_of_order_is_decided_in_this_method": true, "net_moment_μB_per_formula_unit": 3.0, "dimensions_of_bonding": 2, "is_polar": false, "nearest_neighbours_Å": {"Ge–Ge": 2.33, "Ge–Se": 2.37, "Cr–Se": 2.58}, "neighbours": {"Cr": "6 Se at 2.58 Å [CrSe₆ octahedron, angles 84 to 101°]", "Ge": "1 Ge at 2.33 Å and 3 Se at 2.37 Å [GeSe₃, with angles of 116°]", "Se": "1 Ge at 2.37 Å and 2 Cr at 2.58 Å"}, "shortest_distances_of_other_pairs_Å": {"Cr–Cr": 3.65, "Cr–Ge": 3.83}, "lowest_mixture_of_other_formulas": [{"formula": "Cr2Se3", "space_group": "R-3", "share_of_atoms": 0.5, "formation_energy_eV_per_atom": -0.834, "structure_is_from": "the Materials Project"}, {"formula": "GeSe2", "space_group": "I-42d", "share_of_atoms": 0.3, "formation_energy_eV_per_atom": -0.301, "structure_is_from": "the Materials Project"}, {"formula": "GeSe", "space_group": "R-3m", "share_of_atoms": 0.2, "formation_energy_eV_per_atom": -0.242, "structure_is_from": "Alexandria"}], "energy_above_that_mixture_meV_per_atom": -20}, "notes_on_the_results": {"notes": ["Through its 6 Se, Cr shares edges with 3 Cr, and corners with 6 Ge. Through its 3 Se, Ge shares corners with 6 Cr.", "The strongest bonds, judged by their lengths, form layers, and the shortest contact between those is Se–Se at 3.83 Å.", "The formation energy is relative to antiferromagnetic bcc Cr, diamond Ge and trigonal Se.", "The GeSe in the mixture lies 29 meV per atom below a measured form, which is in space group Pnma (COD 1528768).", "The relaxed crystal is itself among the listed phases, one built by analogy with a form of CrGeTe₃.", "The band gap is indirect, from a point near k = (0.12, 0.06, 0.87) to a point near k = (0.17, 0.23, 1.27). At their nearest, the two edges' k-points lie 0.27 Å⁻¹ apart. Both edges of the gap belong to the majority spin. The least direct gap within one spin lies at a point near k = (0.17, 0.18, 1.2). Here k is in the reciprocal axes of the conventional cell."]}, "run_times": {"relaxation_and_ground_state": ["The learned potential PET-OMat, first guess at the structure, which DFT may not use (10 atoms): 11 s on 4 vCPUs (AMD EPYC).", "r²SCAN+rVV10 single point, 5 runs (10 atoms): from 15 s (50 k-points, light settings) to 28 s (50 k-points, spin-polarised, light settings) on 4 vCPUs, summing to 1.8 min.", "r²SCAN+rVV10 single point, 7 runs (spin-polarised, light settings): from 6 s (20 atoms, 25 k-points) to 13 s (40 atoms, 16 k-points) on 16 vCPUs (AMD EPYC), summing to 68 s.", "r²SCAN+rVV10 relaxation, 8 runs (spin-polarised): from 6 s (10 atoms, 50 k-points, 2 steps) to 56 s (40 atoms, 64 k-points, 2 steps) on 16 vCPUs (AMD EPYC), summing to 3.2 min.", "r²SCAN+rVV10 single point with band energies, 3 runs (10 atoms, 256 k-points, spin-polarised): from 13 s (bands at 49 k-points) to 20 s (bands at 66 k-points) on 16 vCPUs (AMD EPYC), summing to 46 s.", "Together these used 89 vCPU-minutes."]}}